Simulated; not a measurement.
{"formula": "FeSiO3", "space_group": "P2_1/c", "property": "magnetic ground state among collinear orders", "method": {"name": "r²SCAN+U (U = 2.5 eV on Fe)", "program": "dft", "known_error": "On oxides and halides with a U in our tests, it told rightly whether a magnet has a net moment or is an antiferromagnet in 158 of 184, missed measured ordered moments by 0.3 μB on average, and gave an order to 10 of 11 that really have none. Its competing phases and elements may have used any of our builds. Put on one zero, their energies agreed within 0.13 meV per atom in nine of ten, but about one magnetic run in fifty ended in another state."}, "notes": ["The moments are spins alone, and a site's is that within a sphere whose radius is about 0.4 of its atom's shortest bond.", "A label such as Fe1 counts that element's sites, in the structure's order.", "The measured crystal that matches it was made under high pressure, and may be only metastable at normal pressure.", "In our tests on oxides, the gap in r²SCAN with a U missed measured ones by 0.5 eV on average, and was about as often too wide as too narrow."], "caution": "Some of these results are doubtful; see the notes after them.", "values": {"magnetic_order": "antiferromagnetic", "kind_of_order_is_decided_in_this_method": true, "net_moment_μB_per_formula_unit": 0.0, "site_moments_μB": {"Fe1": [3.37, -3.37], "Fe2": [3.48, -3.48], "O2": [0.07, -0.07], "O3": [0.06, -0.06], "O4": [0.07, -0.07], "O5": [0.07, -0.07]}, "list_of_orders": [{"order": "the ground state's order (spins opposed in none of the Fe1–Fe2 pairs at 3.02 Å, all of the Fe1–Fe1 pairs at 4.70 Å, all at 4.82 Å and all of the Fe1–Fe2 pairs at 4.90 Å)", "energy_meV_per_magnetic_atom": -1.5}, {"order": "spins opposed in none of the Fe1–Fe2 pairs at 3.02 Å, none of the Fe1–Fe1 pairs at 4.70 Å, all at 4.82 Å and none of the Fe1–Fe2 pairs at 4.90 Å", "energy_meV_per_magnetic_atom": -0.8}, {"order": "spins opposed in none of the Fe1–Fe2 pairs at 3.02 Å, all of the Fe1–Fe1 pairs at 4.70 Å, none at 4.82 Å and all of the Fe1–Fe2 pairs at 4.90 Å", "energy_meV_per_magnetic_atom": -0.8}, {"order": "parallel spins", "energy_meV_per_magnetic_atom": 0}, {"order": "spins opposed in all of the Fe1–Fe2 pairs at 3.02 Å, none of the Fe1–Fe1 pairs at 4.70 Å, all at 4.82 Å and all of the Fe1–Fe2 pairs at 4.90 Å", "energy_meV_per_magnetic_atom": 5.4}]}, "structure": {"cell": {"a": 9.49, "b": 9.099, "c": 5.251, "beta": 103.27}, "sites": [["Fe", "4e", 0.243, 0.0125, 0.4697], ["Fe", "4e", 0.25, 0.6545, 0.4752], ["Si", "4e", 0.0527, 0.1665, 0.81], ["Si", "4e", 0.4531, 0.1612, 0.2469], ["O", "4e", 0.1044, 0.203, 0.1279], ["O", "4e", 0.123, 0.6659, 0.7655], ["O", "4e", 0.1319, 0.0197, 0.7471], ["O", "4e", 0.3724, 0.6587, 0.1875], ["O", "4e", 0.3718, 0.0051, 0.2097], ["O", "4e", 0.3942, 0.2318, 0.4932]], "relaxed_in": "r²SCAN+U (U = 2.5 eV on Fe)", "starting_structure": "a calculated one from the Materials Project"}, "ground_state": {"method": "r²SCAN+U", "program": "dft", "energy_above_hull_meV_per_atom": 0}, "notes_on_the_results": {"notes": ["By their coarse meshes of k-points, the list's energies can be several meV off.", "Spins are parallel out to 3.26 Å, and opposed in all of the Fe1–Fe1 pairs at 4.70 Å and in all at 4.82 Å. The spins form alternating (100) layers, 4.7 Å apart.", "This is the lowest state found from 53 collinear starts. The list's distances and energies, per Fe, are from rougher runs with fewer k-points, on the structure relaxed from parallel spins. With the full k-points, and relaxed only where that promised a gain, this state lies 1.5 meV per Fe below parallel spins. Relaxing this order promised next to no gain, so its structure is the one to which the parallel start relaxed. The list leaves out further states, from +0.3 up.", "The electrons with a U may settle in several states, and this is the lowest that a search found in this cell."]}}